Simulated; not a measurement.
{"formula": "SnS", "space_group": "Fddd", "property": "band gap under pressure", "method": {"name": "r²SCAN+rVV10, from cells of slightly less and more volume with the shape and atoms relaxed, at 0 K", "program": "dft", "known_error": "In our tests of r²SCAN on nine mostly stiff crystals without moments, the gap's dE/d ln V was on average 1.0 eV from the measured one and its dE/dP 7 meV per GPa, though a soft crystal's error per GPa can be many times that."}, "notes": ["The slopes leave out spin–orbit coupling, which can change them."], "caution": "Some of these results are doubtful; see the notes after them.", "values": {"gap_slope_with_pressure_meV_per_GPa": -131, "gap_slope_with_log_volume_eV": 4.34, "least_direct_gap_slope_with_log_volume_eV": 4.45, "hydrostatic_bulk_modulus_GPa": 33.2}, "measured": ["Measured on SnS (Pnma): bulk modulus 38.68 GPa (polycrystal, 97% dense, ultrasonic speeds).", "Measured on SnS (alpha): bulk modulus 36.6 GPa.", "Measured on SnS (gamma): bulk modulus 86 GPa."], "structure": {"origin_choice": 2, "cell": {"a": 7.451, "b": 9.211, "c": 11.519}, "sites": [["Sn", "16e", 0.3801, 0.125, 0.125], ["S", "16f", 0.125, 0.3253, 0.125]], "relaxed_in": "r²SCAN+rVV10", "starting_structure": "a calculated one from the Alexandria database"}, "ground_state": {"method": "r²SCAN+rVV10", "program": "dft", "energy_above_hull_meV_per_atom": 62, "band_gap_eV": 0.27, "band_gap_with_spin_orbit_eV": 0.24, "magnetic_order": "none"}, "notes_on_the_results": {"notes": ["With 1% less and more volume (steps of 0.01 in ln V), and the shape and atoms relaxed, the pressure changes by +0.35 and −0.32 GPa, which is a bulk modulus of 33.2 GPa. Each 1% of volume changes a by 0.43%, b by 0.33% and c by 0.24%.", "The r²SCAN+rVV10 gap changes by −44 meV when squeezed and by +43 meV when stretched, so dE/d ln V is 4.34 eV and dE/dP is −130.6 meV per GPa.", "The least direct gap changes by −44 meV when squeezed and by +45 meV when stretched, so its dE/d ln V is 4.45 eV and its dE/dP is −133.8 meV per GPa.", "Its elastic constants didn't settle whether the structure is mechanically stable, and these results are for it with its symmetry kept.", "The remaining notes are on the crystal's structure and ground state.", "The crystal lies 62 meV per atom above another structure of this formula, a measured one (COD 8104281) in space group Pnma.", "In r²SCAN+rVV10, a gap as narrow as this crystal's is often half the real one, or less."]}, "run_times": {"this_property": ["r²SCAN+rVV10 relaxation in a fixed cell, 8 runs (8 atoms, 192 k-points): from 5 s (1 step) to 14 s (4 steps) on 16 vCPUs, summing to 83 s.", "r²SCAN+rVV10 single point with band energies, 3 runs (8 atoms, 144 k-points, bands at 118 k-points): 6 to 9 s each on 16 vCPUs, summing to 22 s.", "Together these used 28 vCPU-minutes."]}}